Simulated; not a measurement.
{"formula": "PbSn3Br8", "space_group": "R-3m", "property": "spin–orbit splittings at the band edges", "method": {"name": "r²SCAN with spin–orbit coupling", "program": "dft", "known_error": "In our tests on 11 semiconductors with no atom heavier than tellurium, r²SCAN's split-off energies were typically 5% under the measured ones (in Carrier and Wei, arXiv:cond-mat/0403409), while its gaps are usually too narrow, and its spin splittings have had only one test against measurement (Sakano et al., arXiv:1205.3005)."}, "notes": ["The bands, and so the gap, were made self-consistent with spin–orbit coupling, with no atom moved.", "The crystal has an inversion, which with time reversal keeps every level twofold, so no band's spins are split.", "Coordinates of k are in the reciprocal axes of the conventional cell.", "The remaining notes are on the crystal's structure and ground state.", "Without spin–orbit coupling, the gap in r²SCAN+rVV10 of a halide of Tl or Pb is typically about 10% too narrow.", "With spin–orbit coupling a gap in r²SCAN+rVV10 is usually too narrow, so it needn't be nearer the real one than the gap without."], "structure": {"cell": {"a": 8.688, "c": 18.84}, "sites": [["Pb", "3a", 0, 0, 0], ["Sn", "9e", 0.5, 0, 0], ["Br", "6c", 0, 0, 0.2457], ["Br", "18h", 0.1645, 0.8355, 0.5786]], "relaxed_in": "r²SCAN+rVV10", "starting_structure": "a calculated one from the Alexandria database"}, "values": {"r²SCAN_gap_without_the_coupling_eV": 2.28, "r²SCAN_gap_with_the_coupling_eV": 2.11, "valence_top_at": "zone-boundary point k = (0, 0.5, 1)", "conduction_bottom_at": "zone-boundary point k = (0, 0, 1.5)", "valence_spin_splitting_meV": 0, "valence_spin_splitting_coefficient_α_eV_Å": 0, "conduction_spin_splitting_meV": 0, "conduction_spin_splitting_coefficient_α_eV_Å": 0}, "ground_state": {"method": "r²SCAN+rVV10", "program": "dft", "energy_above_hull_meV_per_atom": 50, "magnetic_order": "none"}, "notes_on_the_results": {"notes": ["Without the coupling, neither edge is a threefold level that lies clear of the other bands, so no split-off energy is given."]}, "run_times": {"this_property": ["r²SCAN single point, 2 runs (12 atoms): 4 s (3×3×3 k-mesh) and 10 s (98 k-points) on 4 vCPUs (AMD EPYC).", "r²SCAN single point with band energies, 3 runs (12 atoms, 3×3×3 k-mesh): from 10 s (bands at 11 k-points) to 12 s (bands at 36 k-points) on 4 vCPUs, summing to 33 s.", "r²SCAN+SOC single point with band energies (12 atoms, 3×3×3 k-mesh, with a search for the band edges over many further k-points): 15 s on 16 vCPUs (Intel Xeon).", "Together these used 7.1 vCPU-minutes."]}}